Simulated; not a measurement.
{"material": "Cmcm LaRh(010) on I4/mmm WSi₂(001)", "family": "joints between two conductors", "design": {"substrate": "WSi2", "film": "LaRh", "fit": 1}, "method": "One abrupt interface between two stoichiometric slabs in vacuum, at 0 K, with the film strained to the substrate. Indices are on the axes of each space group's standard setting. Each crystal was relaxed beforehand in r²SCAN+rVV10 in VASP. The learned potential PET-MAD ranked its faces and endings, and with D3 chose the arrangement, and but for magnetic metals and some other magnets set the film's thinning and inner displacements and each slab's far face, which DFT holds as they are. r²SCAN+rVV10 in our DFT code (PAW, 480 eV, dipole correction) relaxed up to 6 Å on each side of the interface, and the same atoms of each slab alone, for up to three pairs of endings. The values are those of the pair with the highest work of separation less the cost of its two cuts, which is the potential's less what the bare slabs gain in DFT.", "check_against_measurements": {"summary": "The works were compared with published values for 30 pairs. The 6 pairs of solid elements, whose values rest on estimated surface energies, were 0.27 J/m² off (root mean square), but the 24 of a metal on a carbide, nitride or boride, mostly measured as liquid drops and then raised by 28% (the median by which the solid metals' calculated surface energies exceed their liquids' measured surface tensions), were 1.3 J/m² too high on average, and their differences hardly beat predicting none (1.15 against 1.26 J/m²). The work functions of 41 faces, nearly all of elements, were 0.31 eV off, and 0.11 eV too low on average. Works between other compounds, and the distance, are unchecked. About a fifth of the library was added after this comparison: most of its magnets, ordered alloys and semimetals, every crystal of over 24 atoms, and those with Pr, Nd or a noble gas.", "properties": {"work of separation": {"bar": "missed, with an error in a change of 1.18 J/m², against a bar of 0.45 and 1.44 for predicting no change", "least_change_taken_as_resolved": "1.45 J/m²"}, "contact potential": {"bar": "missed, with an error in a change of 0.41 eV, against a bar of 0.30 and 0.82 for predicting no change", "least_change_taken_as_resolved": "0.45 eV"}}}, "warnings": ["Nothing tests how far the two crystals would react in time, or whether this interface could be grown. Other faces, endings or oxygen contents can give very different values."], "caution": "Some of these results are doubtful; see the notes after them.", "substrate": {"formula": "WSi2", "space_group": "I4/mmm", "lattice_lengths_A": [3.204, 3.204, 7.795], "face": "(001)", "cells_in_the_ending": 1, "outer_planes_before_relaxing": "Si, W at 1.3 Å, Si at 2.6 Å", "on_the_relaxed_bare_face": "each element's outermost atom lies at a depth of 0.0 Å for Si and 1.2 Å for W", "bare_work_function_eV": 4.64}, "film": {"formula": "LaRh", "space_group": "Cmcm", "lattice_lengths_A": [3.966, 11.513, 4.098], "face": "(010)", "cells_in_the_ending": 1, "outer_planes_before_relaxing": "La, Rh at 0.6 Å, Rh at 2.6 Å", "on_the_relaxed_bare_face": "each element's outermost atom lies at a depth of 0.0 Å for La and 0.6 Å for Rh", "note": "The lattice lengths are the unstrained crystal's, and the bare levels the strained film's.", "bare_work_function_eV": 2.88}, "fit": "5 cells of LaRh(010) on 8 of WSi₂(001), with [10-2] along [110], in 82.1 Å² and 112 atoms; the film is strained by +2.2% and −1.1% in the plane and −0.6% along its normal", "values": {"work_of_separation_J_per_m2": 2.83, "shortest_distance_across_A": 2.27, "contact_potential_eV": -1.76}, "standard_errors": {}, "definitions": {"work_of_separation_J_per_m2": "The energy to part the interface into two relaxed slabs, with the film still strained.", "shortest_distance_across_A": "The shortest distance between an atom of the substrate and one of the film.", "contact_potential_eV": "The film's work function less the substrate's, on the bare faces that join."}, "search": ["the learned potential PET-MAD, with D3's dispersion, relaxed 32 placings, and has a work of separation of 2.88 J/m² for this one", "WSi₂ ends, before relaxing and in one cell of its face, in Si, W at 1.3 Å, Si at 2.6 Å", "LaRh ends, before relaxing and in one cell of its face, in La, Rh at 0.6 Å, Rh at 2.6 Å"], "other_endings": [], "bonding": "shortest distance across 2.27 Å (Rh–Si, the film's atom first); contacts within 1.17 times their covalent radii and 0.7 Å of both atoms' shortest: Rh–Si 12.2 per nm² at 2.27–2.55 Å, Rh–W 2.4 per nm² at 2.78–2.82 Å, La–Si 6.1 per nm² at 2.97–3.17 Å, La–W 2.4 per nm² at 3.58–3.64 Å", "structure": {"cell_A": [[6.407, 6.407, 0.0], [-6.407, 6.407, 0.0], [0.0, 0.0, 34.56]], "symbols": "Si W Si Si W Si Si W Si Si W Si Si W Si Si W Si Si W Si Si W Si Si W Si Si W Si Si W Si Si W Si Si W Si Si W Si Si W Si Si W Si Si W Si Si W Si Si W Si Si W Si Si W Si Si W Si Si W Si Si W Si La Rh Rh La La Rh Rh La La Rh Rh La La Rh Rh La La Rh Rh La La Rh Rh La La Rh Rh La La Rh Rh La La Rh Rh La La Rh Rh La", "substrate_atoms": 72, "positions_from_the_learned_potential_A": [[-1.6, 4.8, 6.7], [-3.2, 3.2, 7.97], [-1.6, 4.8, 9.22], [-3.2, 3.2, 10.53], [-1.6, 4.81, 11.82], [-3.2, 3.2, 13.12], [-1.61, 4.8, 14.4], [-3.18, 3.22, 15.69], [-1.42, 4.82, 16.92], [-1.6, 8.01, 6.7], [-3.2, 6.41, 7.97], [-1.6, 8.01, 9.22], [-3.2, 6.41, 10.53], [-1.6, 8.01, 11.82], [-3.2, 6.41, 13.12], [-1.61, 8.04, 14.43], [-3.2, 6.41, 15.69], [-1.48, 7.88, 16.99], [-4.8, 8.01, 6.7], [-6.4, 6.41, 7.97], [-4.8, 8.01, 9.22], [-6.41, 6.41, 10.53], [-4.81, 8.01, 11.82], [6.39, 6.4, 13.13], [-4.81, 7.98, 14.43], [6.37, 6.38, 15.71], [1.45, 1.55, 16.97], [1.61, 4.8, 6.7], [0.0, 3.2, 7.97], [1.61, 4.8, 9.22], [0.0, 3.2, 10.53], [1.6, 4.81, 11.82], [0.0, 3.2, 13.11], [1.63, 4.8, 14.4], [0.02, 3.2, 15.65], [1.55, 4.94, 16.91], [1.61, 8.01, 6.7], [0.0, 6.41, 7.97], [1.61, 8.01, 9.22], [0.0, 6.41, 10.53], [1.6, 8.01, 11.82], [0.0, 6.41, 13.08], [1.63, 8.03, 14.43], [0.01, 6.42, 15.55], [1.54, 7.91, 16.99], [-4.8, 4.8, 6.7], [0.0, 9.61, 7.97], [-4.8, 4.8, 9.22], [0.0, 9.61, 10.53], [1.6, 11.21, 11.82], [-0.0, 9.61, 13.13], [1.6, 11.22, 14.44], [-0.0, 9.61, 15.73], [-4.78, 4.89, 16.97], [-1.6, 11.21, 6.7], [-3.2, 9.61, 7.97], [-1.6, 11.21, 9.22], [-3.2, 9.61, 10.53], [4.81, 4.81, 11.82], [-3.2, 9.61, 13.13], [-1.62, 11.19, 14.48], [3.18, 3.19, 15.7], [4.7, 4.72, 17.16], [-1.6, 1.6, 6.7], [3.21, 6.41, 7.97], [-1.6, 1.6, 9.22], [3.2, 6.41, 10.53], [4.81, 8.01, 11.82], [3.22, 6.41, 13.12], [-1.6, 1.61, 14.47], [3.22, 6.43, 15.7], [-1.6, 1.71, 17.17], [-4.07, 7.12, 27.86], [-0.22, 12.24, 27.29], [-2.14, 6.48, 25.29], [-4.71, 5.2, 24.76], [-2.19, 6.64, 22.45], [1.57, 11.24, 21.36], [-3.26, 8.1, 18.47], [0.07, 12.6, 19.28], [1.06, 9.68, 27.86], [-1.5, 8.4, 27.29], [2.98, 9.04, 25.29], [0.42, 7.76, 24.76], [2.94, 9.02, 22.09], [0.29, 6.66, 21.19], [2.09, 9.67, 18.51], [-0.26, 8.89, 19.57], [-0.22, 5.84, 27.86], [-2.79, 4.56, 27.29], [1.7, 5.2, 25.29], [-0.86, 3.92, 24.76], [1.87, 5.01, 22.39], [-0.95, 4.03, 21.8], [-0.01, 6.21, 18.36], [-2.71, 5.56, 19.47], [-1.5, 1.99, 27.86], [2.34, 7.12, 27.29], [0.42, 1.35, 25.29], [4.26, 6.48, 24.76], [0.45, 1.41, 22.32], [4.45, 6.51, 21.79], [-1.69, 2.17, 19.57], [2.84, 6.55, 19.32], [3.62, 4.56, 27.86], [1.06, 3.27, 27.29], [-0.86, 10.32, 25.29], [-3.43, 9.04, 24.76], [-0.94, 10.42, 22.34], [-3.5, 8.66, 21.24], [4.05, 4.17, 19.47], [0.63, 3.47, 19.33]], "relaxed_positions_A": [[-1.6, 4.8, 6.7], [-3.2, 3.2, 7.97], [-1.6, 4.8, 9.22], [-3.2, 3.2, 10.53], [-1.6, 4.81, 11.82], [-3.2, 3.2, 13.12], [-1.63, 4.81, 14.42], [-3.18, 3.21, 15.69], [-1.44, 4.77, 17.0], [-1.6, 8.01, 6.7], [-3.2, 6.41, 7.97], [-1.6, 8.01, 9.22], [-3.2, 6.41, 10.53], [-1.6, 8.01, 11.82], [-3.2, 6.41, 13.13], [-1.59, 8.05, 14.44], [-3.2, 6.44, 15.74], [-1.45, 7.9, 17.02], [-4.8, 8.01, 6.7], [-6.4, 6.41, 7.97], [-4.8, 8.01, 9.22], [-6.41, 6.41, 10.53], [-4.81, 8.01, 11.82], [6.39, 6.4, 13.14], [-4.83, 7.97, 14.46], [6.34, 6.37, 15.73], [1.4, 1.54, 17.01], [1.61, 4.8, 6.7], [0.0, 3.2, 7.97], [1.61, 4.8, 9.22], [0.0, 3.2, 10.53], [1.6, 4.81, 11.82], [-0.0, 3.2, 13.12], [1.62, 4.79, 14.42], [0.0, 3.19, 15.69], [1.55, 4.95, 16.96], [1.61, 8.01, 6.7], [0.0, 6.41, 7.97], [1.61, 8.01, 9.22], [0.0, 6.41, 10.53], [1.6, 8.01, 11.82], [0.0, 6.41, 13.08], [1.63, 8.02, 14.44], [-0.0, 6.4, 15.56], [1.52, 7.83, 17.02], [-4.8, 4.8, 6.7], [0.0, 9.61, 7.97], [-4.8, 4.8, 9.22], [0.0, 9.61, 10.53], [1.6, 11.21, 11.82], [0.01, 9.61, 13.14], [1.61, 11.24, 14.46], [0.03, 9.61, 15.77], [-4.79, 4.92, 16.98], [-1.6, 11.21, 6.7], [-3.2, 9.61, 7.97], [-1.6, 11.21, 9.22], [-3.2, 9.61, 10.53], [4.81, 4.81, 11.82], [-3.21, 9.61, 13.13], [-1.61, 11.16, 14.49], [3.17, 3.18, 15.72], [4.66, 4.63, 17.21], [-1.6, 1.6, 6.7], [3.21, 6.41, 7.97], [-1.6, 1.6, 9.22], [3.2, 6.41, 10.53], [4.81, 8.01, 11.82], [3.21, 6.41, 13.13], [-1.61, 1.61, 14.46], [3.23, 6.41, 15.73], [-1.63, 1.76, 17.21], [-4.09, 7.17, 28.07], [-0.24, 12.29, 27.49], [-2.16, 6.53, 25.49], [-4.73, 5.25, 24.96], [-2.17, 6.67, 22.57], [1.59, 11.62, 21.78], [-3.25, 8.2, 18.42], [0.05, 12.58, 19.3], [1.04, 9.73, 28.07], [-1.52, 8.45, 27.49], [2.97, 9.09, 25.49], [0.4, 7.81, 24.96], [2.96, 9.08, 22.22], [0.33, 6.74, 21.23], [2.3, 9.61, 18.35], [-0.17, 8.93, 19.57], [-0.24, 5.89, 28.07], [-2.81, 4.6, 27.49], [1.68, 5.24, 25.49], [-0.88, 3.96, 24.96], [1.82, 5.08, 22.5], [-0.93, 4.07, 21.88], [-0.04, 6.3, 18.34], [-2.77, 5.59, 19.55], [-1.52, 2.04, 28.07], [2.32, 7.17, 27.49], [0.4, 1.4, 25.49], [4.24, 6.53, 24.96], [0.38, 1.47, 22.46], [4.39, 6.51, 21.82], [-1.76, 2.22, 19.59], [2.81, 6.53, 19.35], [3.6, 4.61, 28.07], [1.04, 3.32, 27.49], [-0.88, 10.37, 25.49], [-3.45, 9.09, 24.96], [-0.91, 10.47, 22.49], [-3.5, 8.61, 21.24], [4.08, 4.12, 19.59], [0.59, 3.49, 19.35]], "largest_force_eV_per_A": 0.071}, "notes_on_the_results": {"warnings": ["The joined cell has rearranged, moving an atom of Rh in LaRh by 2.0 Å, and another search could end elsewhere."]}, "run_times": ["structure search with the learned potential PET-MAD and D3 (112 atoms): 229 s on 16 vCPUs (AMD EPYC).", "r²SCAN+rVV10 relaxation of a slab in our DFT code, 3 runs (40 to 112 atoms): 34 to 261 s each on 16 vCPUs (AMD EPYC, Intel Xeon).", "r²SCAN+rVV10 single point of a slab in our DFT code, 3 runs (40 to 112 atoms): 22 to 163 s each on 16 vCPUs (AMD EPYC)."]}